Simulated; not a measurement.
{"title": "A matched pair for the selective deposition of HfO₂: HfCp(NMe₂)₃, with EtSH as the inhibitor, on W(110) and on Si₃N₄", "precursor": "HfCp(NMe₂)₃ [(cyclopentadienyl)tris(dimethylamido)hafnium]", "inhibitor": "EtSH [ethanethiol]", "co-reactant": "H₂O [water]", "series": ["Selective deposition: each precursor, after EtSH [ethanethiol], on two surfaces. The first is bare W(110), and the second is amorphous Si₃N₄ with 4.3 NH₂ and 4.3 NH per nm²", "Selective deposition: HfCp(NMe₂)₃ [(cyclopentadienyl)tris(dimethylamido)hafnium], after each inhibitor, on two surfaces. The first is bare W(110), and the second is amorphous Si₃N₄ with 4.3 NH₂ and 4.3 NH per nm²"], "method": "Plane-wave PAW DFT, on periodic slabs. Learned potentials quenched any glass and proposed the poses and paths, and r²SCAN+rVV10 refined the lowest, so it gives the structures, bond lengths and charges. The other functionals' energies are single points on those structures, with hybrids only where the slab has a gap. A lower pose or path may exist, and only a few sorts of first reaction were searched. On a layer those were up to three sorts at what is left of the surface, and one attack on the inhibitor.", "known_errors": "Such calculations failed our test of whether they predict a measured selectivity. A kinetic rule, which we fixed beforehand, turned their energies into a call of growth on one surface, on the other, or with no selectivity. It was right for 22 of 50 published cases (44%), where always saying “no selectivity” is right for 25. Of the 25 selective cases it got 6 and had 3 backwards, and it called 9 of the other 25 selective. Where all the functionals agreed it was right for 19 of 38. On 24 further cases it got 11, as does that same guess. This tests the slabs, the energies and that rule together, and says nothing of any one energy's accuracy. The simpler comparisons of rates that are given here weren't tested themselves, and neither they nor the methods' agreement should be read as a forecast of whether or where a film grows. Each surface is one small, ideal patch, which is taken to stay as it is. A rate is that of the most reactive site that was found, however scarce, so a face with few such sites can seem as reactive as one with many. Steps, grain boundaries, dirt, later reactions, the precursor's decomposition in the gas and the growth of nuclei are left out, so a ratio of first steps' rates isn't a film's selectivity. This method's transition states missed our check against measurements: r²SCAN+rVV10 put 18 of 19, mostly of small molecules on silicon and metals, lower against the gas than experiments do, and was off by 0.38 eV on average (76% of their mean size, or 3.7 decades in a rate at 250 °C), and rev-vdW-DF2 by 0.30 eV (59%). A second check judged r²SCAN+rVV10's mean errors by pass marks that we fixed beforehand. Its measurements are mostly of small molecules, and its desorptions mostly of weakly bound ones, near 200 K. The 55 free-energy barriers to desorption from metals were 22% off, mostly too high, which passes, but is no better than guessing one value for all (rev-vdW-DF2 was 30% off, mostly too low, and misses). Without Au and Ag r²SCAN+rVV10's error is 32%, which would miss. The 31 on bare oxides and graphite were 18% off, which passes (rev-vdW-DF2 was 29% off, and misses). The 20 prefactors of desorption were 1.5 decades off, mostly too high, which only just passes, but is no better than guessing one value for all. The 16 free-energy barriers to a first reaction on metals were 26% off, mostly too low, which misses (rev-vdW-DF2 was 26% off, mostly too low, and misses). The 14 free-energy barriers to a layer's decomposition on metals were 51% off, mostly too high, which misses, and is no better than guessing one value for all (rev-vdW-DF2 was 50% off, and misses). The worst was four times too high, in a perfect layer that left its fragments no free site, and 3 more layers gave no value. The 10 chances that a precursor reacts at a collision were 4.2 decades off, too high in 8, which misses, and is no better than guessing one value for all (rev-vdW-DF2 was 4.0 decades off, too high in 8, and misses). About half of those references are our estimates from the dose that saturates a face, whereas the calculation is for its best site. The 12 chances that H₂ or CH₄ reacts at a collision with a metal were 1.6 decades off, too high in 12, which passes (rev-vdW-DF2 was 1.0 decades off, too high in 10, and passes). The 43 full layers' densities were 27% off, which misses. On metals the outcome was right for 42 of 43 molecules that react on heating, and 18 of 27 that leave whole, which misses. Another 5 of its slowest cases hadn't ended. No rate was checked for a precursor of Mo, Ru or Hf, on a native oxide, or for any precursor on a layer. The Si₃N₄ slab isn't in its lowest form. The values here count from the slab as it was prepared, unless they say otherwise.", "definitions": "Energies are electronic ones, in eV, with no zero-point term. A binding energy, a top and a reaction energy count from the surface and the molecule apart, and are negative where they lie lower. A reaction's top is its highest saddle, or what stands in for one, and its products may lie higher still. Its barrier is that top above the whole molecule's bound state, as it's given. No barrier was searched between that state and the gas or a path's start, so the desorption barrier is taken as the binding's size. A reaction's values are those of the site where its path was followed, and its product may lie lower at another. A table of the fastest reaction's rates takes each method's own fastest at each temperature. But on a layer each reaction's way in from the gas was followed too, and gives the top where it's the harder step. A layer's loss counts from the intact layer, with any co-reactant apart. It's that of one of the better-held molecules, so a weaker one may go sooner, and the last ones later. A method that has no value for it is given r²SCAN+rVV10's in the fates. Those and the uptakes are a freshly dosed layer's, before any co-reactant. A star marks what is bound to the surface, and ·H a molecule or ligand that has taken up a hydrogen.", "rates": {"about": "Rates are by transition-state theory, from each named method's energies on r²SCAN+rVV10's structures, with a value for each temperature. The spread is the range of the methods' logarithms. rev-vdW-DF2 and optB88-vdW are close kin, so their agreement shows little. Gases are ideal, with their translation, rigid rotation, symmetry number and spin. Calculated vibrations are r²SCAN+rVV10's harmonic ones, of the whole molecule and of the surface's light atoms that it engages. A small imaginary one counts as real, and any under 50 cm⁻¹ is raised to that. Estimated vibrations come from a rule of ours, which turns a gas's rigid motions into soft vibrations and is fitted to calculated ones, so their prefactors are only typical ones. On 919 calculated states, most of them outside that fit, it misses the free energy's thermal part by 12% on average (about 13-fold in a rate at 280 °C), and by far more with bulky ligands, so it's shifted to match a like calculated state where there is one. For a bulky precursor that is bonded or reacting on an insulator's layer, that shift instead comes from fits of ours to how tightly its structure is held, made on about 4,000 calculated states. With each face left out in turn, they miss those states' thermal part by 5% on average (about threefold in a rate at 250 °C). They're less sure in the most crowded states, and at a top that is no saddle. On a conductor's layer the same fits are used, and are less sure, since they were made on insulators. They're corrected there by half of their mean miss on the clean face, for that precursor or else for others. Every site is taken to cover 0.2 nm², to match the calculated one, to ignore its neighbours and to trap each molecule that strikes it while it's empty. Desorption follows from that by detailed balance. “At once” marks a constant over kT/h, about 10¹³ s⁻¹, where this theory fails and no spread is given. A reaction's rate is how fast an unreacted site is converted for good, if that were its only reaction. A product can fall back until its by-product leaves, or until a further step uses it up, which is assumed to take a second. Only the time that a site spends unreacted is counted, so a rate can exceed that step's. A reaction with no barrier, whose product lies below the bound molecule, is taken straight from the gas, with no wait as that molecule, so its rate is an upper limit. A layer's group that leaves as a molecule counts as lost only once it's in the gas. An H atom that splits off an arriving molecule on a metal is assumed not to return. The rate includes the wait for a molecule, so it can't exceed the collisions, and methods that all reach that limit may still differ on the barrier. Tunnelling, other conformers and a weakly bound molecule's free gliding are left out, so the spread isn't the whole error. These are single steps on an ideal face, and not rates of growth.", "celsius": [150, 250, 350], "pressures_Pa": {"precursor": 10, "inhibitor": 100, "co-reactant": 100}}, "surfaces": {"W(110)": {"is": "bare W(110)", "work_function_eV": {"r²SCAN+rVV10": 4.99}}, "Si₃N₄": {"is": "amorphous Si₃N₄ with 4.3 NH₂ and 4.3 NH per nm²", "note": "This is one patch of 1.2 nm² of one glass, whose sites differ from each other and from other patches'. Its top has tetrahedra that share an edge, which may be unusually reactive.", "slab's_band_edges_from_the_vacuum_eV": {"r²SCAN+rVV10": {"highest_filled": -4.53, "lowest_empty": -0.76}, "HSE06-D3(BJ)": {"highest_filled": -5.15, "lowest_empty": -0.75}}}}, "precursor_on_the_clean_surfaces": {"W(110)": {"cell": "1.13 nm², 64 atoms before the gas, 3×3 k-points and 510 eV", "doubts": ["Some of these results are doubtful; see the notes after them."], "whole_molecule": {"held_by": "3 bonds between its Hf and the face's W, 7 bonds between its C and the face's W and 2 bonds between its N and the face's W", "shortest_distances_Å": {"its Hf to the face's W": 2.91, "its C to the face's W": 2.22, "its N to the face's W": 2.3}, "its_most_stretched_bond": "Hf–C, by 90%", "bader_charge_of_the_bound_molecule_e": -1.34, "binding_energy_eV": {"r²SCAN+rVV10": -4.46, "rev-vdW-DF2": -3.85, "optB88-vdW": -3.6, "spread": "0.86 eV (19%)"}, "vibrations": "calculated", "desorption": {"log10_prefactor_per_second_at_250_C": 22.3, "log10_rate_constant_per_second": {"r²SCAN+rVV10": [-31.5, -21.2, -14.2], "rev-vdW-DF2": [-24.2, -15.3, -9.3], "optB88-vdW": [-21.2, -12.9, -7.2], "spread": [10.3, 8.3, 7.0]}}}, "fastest_reaction_by_r²SCAN+rVV10_at_250_C": {"equation": "HfCp(NMe₂)₃ → C₁₁H₂₂HfN₃* + H*, by C–H scission", "doubts": ["Its top is the highest structure on the lowest way through all that DFT's search calculated, and may be no true saddle.", "Some of these results are doubtful; see the notes after them."], "sort": "scission of one of its C–H bonds", "lengths_at_its_top_Å": {"C–H, parting": 1.48}, "bader_charge_of_the_gas's_atoms_at_its_end_e": -2.16, "barrier_eV": {"r²SCAN+rVV10": 0.51, "rev-vdW-DF2": 0.52, "optB88-vdW": 0.62, "spread": "0.11 eV (22%)"}, "vibrations": "calculated", "log10_prefactor_per_second_at_250_C": 12.9, "notes_on_the_results": {"doubts": ["An approximate top stands in for its transition state, so its rate is rough.", "On its path the molecule comes near its periodic image, so the values include that contact."]}}, "log10_rate_of_the_fastest_reaction_per_site_per_second": {"r²SCAN+rVV10": [4.1, 4.1, 4.0], "rev-vdW-DF2": [4.1, 4.1, 4.0], "optB88-vdW": [4.1, 4.1, 4.0], "spread": [0.0, 0.0, 0.0]}, "other_reactions": [{"equation": "HfCp(NMe₂)₃ → Hf(C₅H₅)(NMe₂)₂* + NMe₂*", "doubts": ["Some of these results are doubtful; see the notes after them."], "notes_on_the_results": {"doubts": ["On its path the molecule comes near its periodic image, so the values include that contact.", "Its reaction energy is that of a lower form of the product, to which no way was calculated."]}}, {"equation": "HfCp(NMe₂)₃ → Hf(NMe₂)₃* + C₅H₅*", "no_result": "DFT followed it, but its top, its product or its rate was unsound, so its values are left out. As calculated it wasn't clearly faster than those that are given, though it might be."}], "notes_on_the_results": {"doubts": ["The bound molecule comes within 2.2 Å of its periodic image, so its energy includes that contact.", "The bound molecule has a bond far longer than in the gas (Hf–C, by 90%), so it's only loosely called whole. Its binding, and the barriers that count from it, are those of a molecule that has already opened or partly come apart."]}}, "Si₃N₄": {"cell": "1.16 nm², 105 atoms before the gas, 1×1 k-points and 510 eV", "doubts": ["Some of these results are doubtful; see the notes after them."], "whole_molecule": {"held_by": "1 hydrogen bond between its N and the face's H", "shortest_distances_Å": {"its N to the face's H": 2.15}, "bader_charge_of_the_bound_molecule_e": 0.0, "binding_energy_eV": {"r²SCAN+rVV10": -1.09, "rev-vdW-DF2": -0.96, "optB88-vdW": -1.28, "HSE06-D3(BJ)": -1.22, "ωB97M-V": -1.21, "spread": "0.32 eV (29%)"}, "vibrations": "calculated", "desorption": {"log10_prefactor_per_second_at_250_C": 19.2, "log10_rate_constant_per_second": {"r²SCAN+rVV10": [7.5, 9.8, 11.3], "rev-vdW-DF2": [9.1, 11.1, 12.3], "optB88-vdW": [5.3, 8.0, 9.8], "HSE06-D3(BJ)": [6.1, 8.6, 10.3], "ωB97M-V": [6.1, 8.6, 10.3], "spread": [3.8, 3.1, 2.5]}}}, "fastest_reaction_by_r²SCAN+rVV10_at_250_C": {"equation": "N–H* + HfCp(NMe₂)₃ → N–Hf(C₅H₅)(NMe₂)₂* + HNMe₂", "sort": "exchange of its NMe₂ with the face's N–H", "lengths_at_its_top_Å": {"N–H, parting": 1.25, "H–N, forming": 1.35, "Hf–N, forming": 2.56}, "barrier_eV": {"r²SCAN+rVV10": 0.61, "rev-vdW-DF2": 0.66, "optB88-vdW": 0.67, "HSE06-D3(BJ)": 0.62, "ωB97M-V": 0.67, "spread": "0.06 eV (10%)"}, "reaction_energy_with_the_by_product_in_the_gas_eV": {"r²SCAN+rVV10": -0.83, "rev-vdW-DF2": -0.72, "optB88-vdW": -0.96, "HSE06-D3(BJ)": -1.06, "ωB97M-V": -1.0, "spread": "0.34 eV (41%)"}, "desorption_barrier_of_the_by_product_eV": {"r²SCAN+rVV10": 0.34, "rev-vdW-DF2": 0.2, "optB88-vdW": 0.33, "HSE06-D3(BJ)": 0.26, "ωB97M-V": 0.4, "spread": "0.20 eV (59%)"}, "vibrations": "calculated", "log10_prefactor_per_second_at_250_C": 11.1}, "log10_rate_of_the_fastest_reaction_per_site_per_second": {"r²SCAN+rVV10": [1.5, 0.4, -0.4], "rev-vdW-DF2": [-0.6, -1.3, -1.8], "optB88-vdW": [3.0, 1.6, 0.7], "HSE06-D3(BJ)": [2.8, 1.5, 0.6], "ωB97M-V": [2.2, 1.0, 0.2], "spread": [3.6, 2.9, 2.5]}, "other_reactions": [{"equation": "N–H* + HfCp(NMe₂)₃ → N–Hf(NMe₂)₃* + CpH", "doubts": ["Some of these results are doubtful; see the notes after them."], "r²SCAN+rVV10": {"reaction_energy_with_the_by_product_in_the_gas_eV": -0.12}, "notes_on_the_results": {"doubts": ["On its path the molecule comes near its periodic image, so the values include that contact."]}}, {"equation": "HfCp(NMe₂)₃ → HfC₁₁H₂₃N₃*, with new covalent bonds", "no_result": "DFT followed it, but its top, its product or its rate was unsound, so its values are left out. As calculated it wasn't clearly faster than those that are given, though it might be."}], "notes_on_the_results": {"doubts": ["The search for poses also met a reacted state at about -1.5 eV in r²SCAN+rVV10, below the bound molecule and every product on the surface that is given. No path to it is given, so the molecule may be held more firmly than these values and rates suggest."]}}}, "inhibitor_on_the_clean_surfaces": {"W(110)": {"cell": "1.13 nm², 64 atoms before the gas, 3×3 k-points and 510 eV", "whole_molecule": {"held_by": "2 bonds between its S and the face's W", "shortest_distances_Å": {"its S to the face's W": 2.42}, "bader_charge_of_the_bound_molecule_e": -0.2, "binding_energy_eV": {"r²SCAN+rVV10": -2.02, "rev-vdW-DF2": -1.74, "optB88-vdW": -1.67, "spread": "0.35 eV (17%)"}, "vibrations": "calculated", "desorption": {"log10_prefactor_per_second_at_250_C": 17.5, "log10_rate_constant_per_second": {"r²SCAN+rVV10": [-5.5, -1.1, 1.9], "rev-vdW-DF2": [-2.2, 1.6, 4.1], "optB88-vdW": [-1.3, 2.3, 4.7], "spread": [4.2, 3.4, 2.8]}}}, "fastest_reaction_by_r²SCAN+rVV10_at_250_C": {"equation": "EtSH → SEt* + H*, by S–H scission", "doubts": ["Some of these results are doubtful; see the notes after them."], "sort": "scission of its S–H bond", "bader_charge_of_the_gas's_atoms_at_its_end_e": -1.07, "vibrations": "calculated", "notes_on_the_results": {"doubts": ["No barrier was found on the path to its product, so its rate is an upper limit."]}}, "log10_rate_of_the_fastest_reaction_per_site_per_second": {"r²SCAN+rVV10": [5.5, 5.5, 5.4], "rev-vdW-DF2": [5.5, 5.5, 5.4], "optB88-vdW": [5.5, 5.5, 5.4], "spread": [0.0, 0.0, 0.0]}, "other_reactions": [{"equation": "EtSH → C₂H₅S* + H*, by C–H scission"}]}, "Si₃N₄": {"cell": "1.16 nm², 105 atoms before the gas, 1×1 k-points and 510 eV", "whole_molecule": {"held_by": "1 hydrogen bond between its H and the face's N and 1 hydrogen bond between its S and the face's H", "shortest_distances_Å": {"its H to the face's N": 2.01, "its S to the face's H": 2.49}, "bader_charge_of_the_bound_molecule_e": -0.04, "binding_energy_eV": {"r²SCAN+rVV10": -0.67, "rev-vdW-DF2": -0.62, "optB88-vdW": -0.74, "HSE06-D3(BJ)": -0.76, "ωB97M-V": -0.64, "spread": "0.14 eV (21%)"}, "vibrations": "calculated", "desorption": {"log10_prefactor_per_second_at_250_C": 16.5, "log10_rate_constant_per_second": {"r²SCAN+rVV10": [9.7, 11.1, 11.9], "rev-vdW-DF2": [10.3, 11.5, 12.3], "optB88-vdW": [8.9, 10.3, 11.3], "HSE06-D3(BJ)": [8.6, 10.1, 11.2], "ωB97M-V": [10.0, 11.3, 12.1], "spread": [1.7, 1.4, 1.1]}}}, "fastest_reaction_by_r²SCAN+rVV10_at_250_C": {"equation": "NH₂* + EtSH → SEt* + NH₃", "sort": "condensation of its S–H with the face's N–H group", "lengths_at_its_top_Å": {"S–H, parting": 2.35, "H–N, forming": 1.03, "Si–S, forming": 2.82}, "barrier_eV": {"r²SCAN+rVV10": 1.1, "rev-vdW-DF2": 1.01, "optB88-vdW": 1.07, "HSE06-D3(BJ)": 1.07, "ωB97M-V": 1.12, "spread": "0.11 eV (10%)"}, "top_eV": {"r²SCAN+rVV10": 0.43, "rev-vdW-DF2": 0.39, "optB88-vdW": 0.33, "HSE06-D3(BJ)": 0.31, "ωB97M-V": 0.48, "spread": "0.17 eV (40%)"}, "desorption_barrier_of_the_by_product_eV": {"r²SCAN+rVV10": 0.52, "rev-vdW-DF2": 0.49, "optB88-vdW": 0.54, "HSE06-D3(BJ)": 0.54, "ωB97M-V": 0.52, "spread": "0.05 eV (10%)"}, "vibrations": "calculated", "log10_prefactor_per_second_at_250_C": 11.8}, "log10_rate_of_the_fastest_reaction_per_site_per_second": {"r²SCAN+rVV10": [-6.3, -5.0, -4.1], "rev-vdW-DF2": [-5.8, -4.6, -3.8], "optB88-vdW": [-5.2, -4.1, -3.3], "HSE06-D3(BJ)": [-4.9, -3.8, -3.1], "ωB97M-V": [-6.9, -5.5, -4.5], "spread": [2.0, 1.7, 1.4]}, "other_reactions": [{"equation": "EtSH → SEt* + H*, by S–H scission, opening one of the face's Si–N bonds", "notes_on_the_results": {"doubts": ["At 250 °C its product mostly falls back."]}}]}}, "inhibitor_layers": {"W(110)": {"form": "a layer of C₂H₅S from EtSH, held by S–W bonds (EtSH → C₂H₅S* + ½ H₂)", "height_Å": 5.5, "bonds_to_the_face": {"S–W": {"for_each_molecule": 2.7, "mean_Å": 2.49}}, "share_of_the_face_hidden_from_above": 0.99, "widest_opening_from_above_Å": 0.3, "widest_opening_with_one_missing_Å": 3.2, "energy_of_adding_the_first_eV": {"r²SCAN+rVV10": -2.71, "rev-vdW-DF2": -2.48, "optB88-vdW": -2.44, "spread": "0.27 eV (10%)"}, "loss_by_heat": {"equation": "C₂H₅S* → C₂H₅* + S*", "doubts": ["Some of these results are doubtful; see the notes after them."], "top_eV": {"r²SCAN+rVV10": 0.48, "rev-vdW-DF2": 0.55, "optB88-vdW": 0.65, "spread": "0.17 eV (35%)"}, "reaction_energy_eV": {"r²SCAN+rVV10": -0.42, "rev-vdW-DF2": -0.27, "optB88-vdW": -0.22, "spread": "0.20 eV (48%)"}, "vibrations": "calculated and estimated", "log10_rate_of_crossing_its_top_per_molecule_per_second": {"r²SCAN+rVV10": [7.6, 8.7, 9.4], "rev-vdW-DF2": [6.9, 8.0, 8.8], "optB88-vdW": [5.7, 7.1, 8.0], "spread": [1.9, 1.6, 1.4]}, "notes_on_the_results": {"doubts": ["By r²SCAN+rVV10 at 250 °C its product mostly falls back, so its rate of crossing is an upper limit on its decomposing by this path.", "In C₂H₅S* → C₂H₅* + S* nothing was followed to the gas. Its products lie where the path ended, which may be far above their lowest places. So the molecule may decompose nearly as fast as it crosses that top.", "The layer is crowded, in that its weakest molecule gains 0.4 eV less than a lone one in r²SCAN+rVV10. Any one molecule's loss can relieve that, so a fast loss may only thin the layer."]}}, "loss_by_H₂O": {"equation": "C₂H₅S* + H₂O → EtSH + OH*", "doubts": ["Some of these results are doubtful; see the notes after them."], "top_eV": {"r²SCAN+rVV10": 0.28, "rev-vdW-DF2": 0.42, "optB88-vdW": 0.38, "spread": "0.14 eV (50%)"}, "note": "In r²SCAN+rVV10 its top is crossed far faster than this, and the rate is set by the escape of what leaves.", "reaction_energy_with_the_by_product_adsorbed_eV": {"r²SCAN+rVV10": 0.07, "rev-vdW-DF2": 0.23, "optB88-vdW": 0.17, "spread": "0.16 eV"}, "reaction_energy_with_the_by_product_in_the_gas_eV": {"r²SCAN+rVV10": 1.47, "rev-vdW-DF2": 1.46, "optB88-vdW": 1.43, "spread": "0.04 eV (3%)"}, "vibrations": "calculated", "log10_rate_per_molecule_per_second": {"r²SCAN+rVV10": [-10.2, -7.0, -4.9], "rev-vdW-DF2": [-10.0, -6.9, -4.8], "optB88-vdW": [-9.7, -6.6, -4.6], "spread": [0.5, 0.4, 0.3]}, "notes_on_the_results": {"doubts": ["The layer is crowded, in that its weakest molecule gains 0.4 eV less than a lone one in r²SCAN+rVV10. Any one molecule's loss can relieve that, so a fast loss may only thin the layer."]}}}, "Si₃N₄": {"form": "a layer of C₂H₅S from EtSH, held by S–Si bonds, in place of some of the face's NH₂ (EtSH + NH₂* → C₂H₅S* + NH₃)", "molecules_in_the_cell": 4, "molecules_per_nm2": 3.4, "height_Å": 2.5, "bonds_to_the_face": {"S–Si": {"for_each_molecule": 1.0, "mean_Å": 2.16}}, "share_of_the_face_hidden_from_above": 0.76, "widest_opening_from_above_Å": 2.5, "widest_opening_with_one_missing_Å": 4.9, "face's_protons_left_in_the_cell": {"N–H": 7}, "energy_of_adding_the_first_eV": {"r²SCAN+rVV10": -0.31, "rev-vdW-DF2": -0.34, "optB88-vdW": -0.4, "HSE06-D3(BJ)": -0.48, "ωB97M-V": -0.33, "spread": "0.17 eV (55%)"}, "notes_on_the_results": {"doubts": ["By r²SCAN+rVV10 this form wouldn't be taken up in 100 s at 100 Pa and then stay for a second, between 100 and 300 °C, so the layer may not form."]}}}, "precursor_on_a_full_layer": {"W(110)": {"note": "These take the layer as given, though r²SCAN+rVV10 doesn't show it to stay at 150 or 250 or 350 °C.", "cell": "1.48 nm², with 156 atoms in the slab and its layer, 2×2 k-points and a cutoff of 510 eV", "not_searched": ["The clean face's reaction HfCp(NMe₂)₃ → Hf(NMe₂)₃* + C₅H₅* wasn't searched here."], "whole_molecule": {"held_by": "no bond or hydrogen bond, going by distances", "shortest_distances_Å": {"its H to an inhibitor's H": 2.18}, "height_of_its_Hf_above_the_undisturbed_layer's_highest_heavy_atom_Å": 4.0, "bader_charge_of_the_bound_molecule_e": 0.01, "binding_energy_eV": {"r²SCAN+rVV10": -0.57, "rev-vdW-DF2": -0.47, "optB88-vdW": -0.74, "spread": "0.27 eV (47%)"}, "vibrations": "estimated", "desorption": {"log10_rate_constant_per_second": {"r²SCAN+rVV10": ["at once", "at once", "at once"], "rev-vdW-DF2": ["at once", "at once", "at once"], "optB88-vdW": [11.6, "at once", "at once"]}}}, "fastest_reaction_by_r²SCAN+rVV10_at_250_C": {"equation": "HfCp(NMe₂)₃ → C₁₁H₂₂HfN₃* + H*, by C–H scission", "doubts": ["Some of these results are doubtful; see the notes after them."], "sort": "scission of one of its C–H bonds", "lengths_at_its_top_Å": {"C–H, parting": 1.79}, "barrier_eV": {"r²SCAN+rVV10": 2.8, "rev-vdW-DF2": 3.03, "optB88-vdW": 3.11, "spread": "0.31 eV (11%)"}, "top_eV": {"r²SCAN+rVV10": 2.22, "rev-vdW-DF2": 2.56, "optB88-vdW": 2.37, "spread": "0.34 eV (15%)"}, "reaction_energy_eV": {"r²SCAN+rVV10": 0.48, "rev-vdW-DF2": 0.74, "optB88-vdW": 0.57, "spread": "0.26 eV (54%)"}, "vibrations": "estimated", "log10_prefactor_per_second_at_250_C": 11.0, "notes_on_the_results": {"doubts": ["Its saddle wasn't followed down to the reactants and the products.", "Its product has a HfC₁₁H₂₂N₃ with no bond to the face or the layer. Whether that would stay wasn't calculated."]}}, "log10_rate_of_the_fastest_reaction_per_site_per_second": {"r²SCAN+rVV10": [-29.2, -24.4, -21.2], "rev-vdW-DF2": [-33.2, -27.7, -23.9], "optB88-vdW": [-30.9, -25.8, -22.3], "spread": [4.0, 3.3, 2.7]}}, "Si₃N₄": "It wasn't calculated, since this layer isn't shown to stay at any of these temperatures, by any of the methods."}, "precursor_on_a_layer_with_one_molecule_missing": {"W(110)": {"note": "These take the layer as given, though r²SCAN+rVV10 doesn't show it to stay at 150 or 250 or 350 °C.", "cell": "1.48 nm², with 148 atoms in the slab and its layer, 2×2 k-points and a cutoff of 510 eV", "not_searched": ["The clean face's reaction HfCp(NMe₂)₃ → Hf(NMe₂)₃* + C₅H₅* wasn't searched here."], "whole_molecule": {"held_by": "no bond or hydrogen bond, going by distances", "shortest_distances_Å": {"its H to an inhibitor's H": 2.18}, "height_of_its_Hf_above_the_undisturbed_layer's_highest_heavy_atom_Å": 3.2, "bader_charge_of_the_bound_molecule_e": 0.01, "binding_energy_eV": {"r²SCAN+rVV10": -0.61, "rev-vdW-DF2": -0.34, "optB88-vdW": -0.59, "spread": "0.27 eV (44%)"}, "vibrations": "estimated", "desorption": {"log10_rate_constant_per_second": {"r²SCAN+rVV10": ["at once", "at once", "at once"], "rev-vdW-DF2": ["at once", "at once", "at once"], "optB88-vdW": ["at once", "at once", "at once"]}}}, "fastest_reaction_by_r²SCAN+rVV10_at_250_C": {"equation": "HfCp(NMe₂)₃ → C₁₁H₂₂HfN₃* + H*, by C–H scission", "doubts": ["Some of these results are doubtful; see the notes after them."], "sort": "scission of one of its C–H bonds", "lengths_at_its_top_Å": {"C–H, parting": 1.81}, "barrier_eV": {"r²SCAN+rVV10": 0.89, "rev-vdW-DF2": 0.89, "optB88-vdW": 0.83, "spread": "0.06 eV (7%)"}, "top_eV": {"r²SCAN+rVV10": 0.28, "rev-vdW-DF2": 0.55, "optB88-vdW": 0.25, "spread": "0.30 eV (107%)"}, "reaction_energy_eV": {"r²SCAN+rVV10": -0.1, "rev-vdW-DF2": 0.11, "optB88-vdW": -0.2, "spread": "0.31 eV (310%)"}, "vibrations": "estimated", "log10_prefactor_per_second_at_250_C": 11.0, "notes_on_the_results": {"doubts": ["By r²SCAN+rVV10 at 250 °C its H could return within a second, so its rate holds only if that H is carried off.", "Its product has a HfC₁₁H₂₂N₃ with no bond to the face or the layer. Whether that would stay wasn't calculated."]}}, "log10_rate_of_the_fastest_reaction_per_site_per_second": {"r²SCAN+rVV10": [-6.0, -5.7, -5.4], "rev-vdW-DF2": [-9.3, -8.3, -7.7], "optB88-vdW": [-5.6, -5.4, -5.2], "spread": [3.7, 2.9, 2.5]}}, "Si₃N₄": "It wasn't calculated, since this layer isn't shown to stay at any of these temperatures, by any of the methods."}, "comparison": {"about": "These are calculated steps on ideal slabs, and no forecast of whether or where a film grows, even where the methods agree. A rule that we built on such steps called 22 of 50 published cases of selective deposition rightly (44%), where always saying “no selectivity” gets 25. What follows comes from the same states as the rates above. The precursor's uptake is how often an empty site gains it for at least a second. Where the bound molecule stays that long, every collision is assumed to count, less any that a calculated saddle before that state turns back. Otherwise it's the collisions times the chance of its likeliest reaction that leaves its central atom there. It has a range where a product can fall back or carry that atom off, or where the whole molecule, if it ignored its neighbours, would fill most sites but leaves within a second, as the further step that uses that state up takes a second or no time. Where r²SCAN+rVV10 has a by-product leave within that second, its calculated exit is the further step, and gives no range. By our own criterion the inhibitor stays where a lone molecule takes the layer's form within 100 s at 100 Pa, and then can't return to the gas within a second. A form that loses an H to a metal, or an acidic one to a bare metallic nitride's N or a metal's adsorbed O (whose hop to the metal is assumed), stays instead unless it's over 0.2 eV uphill in free energy, with that H adsorbed or gone as H₂ at 0.1 Pa, and always where we lack the H's energy. The layer is then taken to be complete, unless heat removes one of its molecules, or takes one over the top of a scission on a metal (other than a β hydrogen's), within a second, which may only thin it, and the precursor then has no rate. Nor has it where a form that wouldn't last crosses such a top, or loses one of two fragments other than H, sooner than it returns to the gas. Otherwise, where no form stays the surface is taken to be clean, though a few molecules may still break there, and where only another form does, whose layer wasn't calculated, the precursor has no rate. A layer is full by our own cut-off on what a further molecule gains, and a missing molecule's site is as it was before the inhibitor came. Further bonds, cross-links and reactions of a molecule's leftover ligands are left out, and only a few sorts of loss were searched. A form that has given off a by-product is assumed not to return, though on a hydroxylated oxide it might, by taking a neighbouring OH's proton.", "the_inhibitor's_fate": {"W(110)": {"r²SCAN+rVV10": ["thins or decomposes", "thins or decomposes", "thins or decomposes"], "rev-vdW-DF2": ["thins or decomposes", "thins or decomposes", "thins or decomposes"], "optB88-vdW": ["thins or decomposes", "thins or decomposes", "thins or decomposes"]}, "Si₃N₄": {"r²SCAN+rVV10": ["reacts too slowly to stay", "reacts too slowly to stay", "reacts too slowly to stay"], "rev-vdW-DF2": ["reacts too slowly to stay", "reacts too slowly to stay", "reacts too slowly to stay"], "optB88-vdW": ["reacts too slowly to stay", "reacts too slowly to stay", "reacts too slowly to stay"], "HSE06-D3(BJ)": ["reacts too slowly to stay", "reacts too slowly to stay", "reacts too slowly to stay"], "ωB97M-V": ["reacts too slowly to stay", "reacts too slowly to stay", "reacts too slowly to stay"]}}, "log10_of_the_precursor's_uptake_on_W(110)_over_that_on_Si₃N₄": {"without the inhibitor": {"r²SCAN+rVV10": [2.6, 3.7, 4.4], "rev-vdW-DF2": [4.7, 5.4, 5.8], "optB88-vdW": [1.1, 2.4, 3.3], "spread": [3.6, 3.0, 2.5]}}, "at_250_C": {"the inhibitor": "By r²SCAN+rVV10, on W(110) the inhibitor thins or decomposes, and on Si₃N₄ it reacts too slowly to stay. On W(110) heat breaks up a better-held molecule of the layer in very roughly 10^-9 s (C₂H₅S* → C₂H₅* + S*, -0.4 eV), though its fragments may rejoin. What that leaves can differ from the calculated gap.", "without the inhibitor": "By r²SCAN+rVV10, on W(110) the precursor binds by 4.5 eV and stays, and is assumed to be taken up at every collision, which is an upper limit, as any barrier on its way in is left out. On W(110) its bound state already has a bond far longer than in the gas, and so is partly reacted. On Si₃N₄ the precursor is taken up by reacting (N–H* + HfCp(NMe₂)₃ → N–Hf(C₅H₅)(NMe₂)₂* + HNMe₂), at about 10^0 s⁻¹. On Si₃N₄ a reaction whose path wasn't found could be faster. Its calculated uptake is at least tenfold faster on W(110) by all 3 methods. It's over 1 s⁻¹ on both by r²SCAN+rVV10 and optB88-vdW."}}}